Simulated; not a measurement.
{"formula": "NaAgGeF6", "space_group": "P-31c", "property": "effective masses", "method": {"name": "r²SCAN without spin–orbit coupling or phonons, as the bare bands' conductivity masses, averaged over each edge's carriers at 300 K", "program": "The DFT code and BoltzTraP2 26.3.1", "known_error": "We have no test on bands as narrow as its holes', whose masses depend strongly on the functional, and whose real carriers often hop as small polarons, while in our tests the electrons' masses of 12 semiconductors were 8% off HSE06's."}, "notes": ["A carrier's mass is the harmonic mean over directions.", "The distance to the next band is the least at one k-point, among the states within 0.1 eV of the edge.", "Spin–orbit coupling splits a degenerate valence top, and can make the holes' density-of-states mass lighter.", "The remaining notes are on the crystal's structure and ground state.", "r²SCAN puts Cu's and Ag's filled d levels too high, so such a compound's gap is typically 1 to 2 eV too narrow, and can close."], "values": {"electron_mass_mₑ": 0.57, "electron_density_of_states_mass_mₑ": 0.56, "effective_density_of_conduction_states_at_300_K_per_cm3": 1.1e+19, "conduction_bottom_at": "Γ", "distance_to_the_next_conduction_band_eV": 1.58, "hole_mass_mₑ": 7.0, "hole_masses_by_direction_mₑ": {"in the ab plane": 7.7, "along c": 6.0}, "hole_density_of_states_mass_mₑ": 22, "effective_density_of_valence_states_at_300_K_per_cm3": 2.6e+21, "valence_top_at": "Γ", "distance_to_the_next_valence_band_eV": 0.0}, "structure": {"cell": {"a": 5.574, "c": 9.364}, "sites": [["Na", "2c", "1/3", "2/3", 0.25], ["Ag", "2b", 0, 0, 0], ["Ge", "2d", "2/3", "1/3", 0.25], ["F", "12i", 0.0633, 0.4027, 0.6407]], "relaxed_in": "r²SCAN", "starting_structure": "a calculated one from the Alexandria database"}, "ground_state": {"method": "r²SCAN", "program": "dft", "energy_above_hull_meV_per_atom": 17, "magnetic_order": "none"}, "notes_on_the_results": {"notes": ["Two bands meet at the valence top, to within 5 meV."]}, "run_times": {"this_property": ["r²SCAN single point with band energies (18 atoms, 48 k-points, bands at 40 k-points): 22 s on 4 vCPUs (Intel Xeon).", "r²SCAN single point with band energies, 4 runs (18 atoms, 48 k-points): from 8 s (bands at 58 k-points) to 27 s (bands at 320 k-points) on 16 vCPUs, summing to 62 s.", "BoltzTraP2, band interpolation and Boltzmann transport (18 atoms, 5 bands, 301 irreducible k-points): 6 s on 4 vCPUs (Intel Xeon).", "Together these used 18 vCPU-minutes."]}}